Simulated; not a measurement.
{"formula": "Ag5BiS5", "space_group": "C2/m", "property": "optical response and colour of a metal", "method": {"name": "r²SCAN", "program": "dft", "known_error": "In our tests on 21 metals, its reflectance near 633 nm missed the measured one by 4 percentage points in the median, but by 19 to 28 in copper, TiN and AuAl₂, and in an earlier test by 38 in VN."}, "notes": ["The spectrum is that of independent particles, without local fields or spin–orbit coupling. The free electrons' damping isn't calculated, but taken as 0.1 eV. The transitions between bands are smeared by 0.1 eV, and their lifetimes, which would smooth peaks and dips, are left out.", "A reflectance is a flat surface's at normal incidence, and the colour is that of its mirror reflection in daylight. They and ε are means over polarisations. The film is free-standing and has that mean ε, and the sunlight is AM1.5G. The sphere is far smaller than the wavelength, and a value for a range is a mean over photon energy. The dip is the lowest clear local minimum from 390 to 750 nm, and its place is only rough.", "r²SCAN puts the filled d bands of Ag too high, so any transitions from them begin too low, in a true metal by some tenths of an eV.", "The lowest plasmon is taken as the first energy at which ε₁ rises through zero with an ε₂ under 2, or under 5 if that zero is sharp. The strongest peak of energy loss can lie far higher. Over 8 eV ε₁ often grazes zero, so the plasmon can be many eV wide, and another zero could have counted. Its energy hasn't been tested against measurement."], "structure": {"cell": {"a": 11.975, "b": 5.294, "c": 7.613, "beta": 108.48}, "sites": [["Ag", "2a", 0, 0, 0], ["Ag", "4i", 0.3378, 0, 0.6816], ["Ag", "4i", 0.3445, 0, 0.1602], ["Bi", "2c", 0, 0, 0.5], ["S", "2d", 0, 0.5, 0.5], ["S", "4i", 0.1556, 0, 0.3021], ["S", "4i", 0.1749, 0, 0.8414]], "relaxed_in": "r²SCAN", "starting_structure": "a calculated one from the Alexandria database"}, "values": {"unscreened_plasma_energy_of_free_electrons_eV": 3.23, "least_unscreened_plasma_energy_over_polarisations_eV": 2.27, "polarisation_of_plasmon_and_onset": "in the direction in which the crystal conducts best", "lowest_plasmon_eV": 16.36, "interband_onset_eV": null, "reflectance_percent": {"450 nm": 30, "550 nm": 30, "633 nm": 24, "650 nm": 24}, "permittivity_at_633_nm": {"ε1": 5.4, "ε2": 4.4}, "dip_in_reflectance": {"wavelength_nm": 650, "reflectance_percent": 24}, "interband_ε2": {"0.5 eV": 34, "0.75 eV": 14, "1 eV": 7.4, "1.25 eV": 4.3, "1.5 eV": 6.2, "2 eV": 4.3, "3 eV": 8.5, "5 eV": 7.6}, "colour_CIELAB": {"L*": 61, "a*": -6, "b*": -3, "C*": 7}, "sunlight_absorbed_by_an_opaque_piece_percent": 61, "daylight_through_a_10_nm_film_percent": 52, "width_of_hyperbolic_range_eV": 0.0, "absorption_of_a_small_sphere_in_water_um2_per_um3": {"400 to 700 nm": 12, "700 to 1350 nm": 14}, "mean_interband_ε2_from_800_to_2500_nm": 11}, "ground_state": {"method": "r²SCAN", "program": "dft", "energy_above_hull_meV_per_atom": 83, "magnetic_order": "none"}, "notes_on_the_results": {"notes": ["The free electrons' plasma energy is 3.23 eV (4.1 along b, 3.1 at 34° from a and 2.3 at 53° from c). The plasmon is given for light polarised in the direction in which the crystal conducts best. That polarisation's ε₁ first rises through zero at 1.25 eV, but with an ε₂ of 5.1 that is too damped to count as a plasmon. The lowest zero that is sharp, or has little loss, is the plasmon at 16.36 eV.", "Up to 8 eV, the mean ε₂ of the transitions between bands has local peaks of 6.5 at 1.6 eV and 12 at 3.6 eV. For light polarised in the direction in which the crystal conducts best, the ε₂ of the transitions between bands is already over 1 at 0.3 eV, the lowest energy that is looked at, so no onset is given. A clear window, in which it stays under 1 just above the plasmon, is looked for only where the plasmon lies under 5 eV.", "At 633 nm, depending on the polarisation, the reflectance runs from 23 to 26%, a contrast of 3 points.", "Between 0.5 and 5 eV, a small sphere of it in water absorbs with its most prominent peak at 1.19 eV, where its cross-section for each volume is 24 μm² per μm³ and ε is −1.9 + 4.7i for the polarisation that absorbs most. By 5 eV that cross-section has risen further, to 59. The sphere's plasmon needs ε₁ near −3.5 and a small ε₂.", "From 4.24 eV to 5.41 eV, ε₁ is negative for one polarisation and positive for another, and that is the widest of several such stretches. But to count as hyperbolic it has to be larger in size than ε₂ in both, and no such range is 0.05 eV wide. Within that stretch it comes nearest at 4.64 eV, where ε is −1.1 + 8.1i at 9° from a and 1.7 + 8.5i along b."]}, "run_times": {"this_property": ["r²SCAN single point with independent-particle optics (11 atoms, 288 k-points, 137 bands, k·p interpolation between the k-points): 49 s on 16 vCPUs (AMD EPYC)."]}}